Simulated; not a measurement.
{"formula": "Pt15Zn4Sn", "space_group": "P4/mmm", "property": "Bader charges", "method": {"name": "r²SCAN, with Bader's analysis of the density", "program": "our DFT code", "known_error": "In our tests on over 100 crystals, our DFT code's and VASP's mean charges of an element differed by 0.01 e in the median, and by about 0.3 e at most, in perchlorates, where our DFT code's match a calculation with all the electrons."}, "notes": ["Sites are numbered by element in the order of the structure's list, and are given only where an element's atoms differ by 0.05 e or more.", "A Bader charge is not an oxidation state: in a salt it's usually smaller, and in an alloy it also counts how the atoms share the space.", "Our own script averages the atoms' charges, and gives any maximum of the density on a bond between two like atoms of a non-metal or metalloid to those atoms.", "Electrons between the atoms, as in an electride, count as an atom's unless the density has a maximum there.", "The values leave out spin–orbit coupling."], "structure": {"cell": {"a": 3.923, "c": 19.596}, "sites": [["Pt", "1a", 0, 0, 0], ["Pt", "2e", 0, 0.5, 0.5], ["Pt", "2g", 0, 0, 0.2045], ["Pt", "2g", 0, 0, 0.4014], ["Pt", "4i", 0, 0.5, 0.1063], ["Pt", "4i", 0, 0.5, 0.303], ["Zn", "2h", 0.5, 0.5, 0.2052], ["Zn", "2h", 0.5, 0.5, 0.4013], ["Sn", "1c", 0.5, 0.5, 0]], "relaxed_in": "r²SCAN", "starting_structure": "a calculated one from the Alexandria database"}, "values": {"mean_charges_e": {"Pt": -0.3, "Zn": 0.81, "Sn": 1.24}, "charges_of_unlike_sites_e": {"Pt1": -0.49, "Pt2": -0.28, "Pt3": -0.24, "Pt4": -0.27, "Pt5": -0.33, "Pt6": -0.27}, "mean_basin_volumes_Å3": {"Pt": 16.6, "Zn": 9.7, "Sn": 13.3}}, "ground_state": {"method": "r²SCAN", "program": "our DFT code", "energy_above_hull_meV_per_atom": 4, "magnetic_order": "none"}, "run_times": {"this_property": ["Our DFT code, r²SCAN single point with Bader charges (20 atoms, 864 k-points): 37 s on 16 vCPUs (AMD EPYC)."]}}